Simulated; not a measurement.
{"material": "PdCu on diamond(001)", "family": "contacts to diamond", "design": {"semiconductor": "diamond", "face": "(001)", "contact": "PdCu", "termination": null}, "name": "PdCu on diamond(001)", "semiconductor": "diamond", "semiconductor_face": "(001)", "contact": "PdCu", "contact_structure": "relaxed from COD 9008813", "contact_space_group": "Pm-3m", "spin": "none, so any magnetic order is left out", "terminating_element": null, "segregated_element": null, "method": "Periodic cells of alternating semiconductor and contact, each with two interfaces and its own orientation of the contact, which takes the strain. The learned potential PET-MAD chose each cell's endings and arrangement. Our DFT code then relaxed all but the semiconductor's middle in r²SCAN (PAW, 480 eV). A barrier joins r²SCAN's Fermi level to the bulk's HSE06 band edges through the electrostatic potential in that middle, with spin–orbit coupling in the valence edge. It and the interface energy are means of the cell's two interfaces. The interface energy is against the bulk semiconductor and the strained contact, whose strain energy is the learned potential's, at the chemical potentials given, and against the pure element for any added atoms. A relaxation has settled once its forces are under 0.12 eV/Å and the next step promises under 0.03 eV, or once they are under 0.35 eV/Å and two steps have gained under 0.03 eV.", "check_against_measurements": {"summary": "This method failed its comparison with measurements on such contacts. Against published hole barriers of 38 contacts on bare or terminated diamond, it was 0.62 eV off (root mean square), and 0.31 eV too high on average. The difference between two contacts or terminations was 0.66 eV off, which ties with the 0.67 eV of predicting none. Compounds and interface energies are unchecked. That comparison came before terminated faces were made to keep their order, and a rerun of most of those cases was no better. The calculated gap is 5.30 eV, against a measured 5.47 (as quoted by Baumann and Nemanich, Journal of Applied Physics 83, 2072, 1998). So these values are this method's, and aren't known to be a real contact's.", "properties": {}}, "notes": ["every interface is clean and at 0 K; the search lets the outer 3 to 4 Å of each crystal mix, which for a reactive metal can take up most or all of the contact, as that may be only 11 Å thick", "the search is short and can miss the lowest arrangement, and the barriers have no image lowering or band bending", "the k-mesh is shifted to leave out the zone's centre, so states at a band's very edge aren't sampled; a negative barrier means that the Fermi level lies in the band, and its size is rough", "VASP supplied the band edges' small steps from the k-mesh to the true extrema, and the spin–orbit shift"], "electron_barrier_eV": 4.3, "hole_barrier_eV": 0.99, "hse06_band_gap_eV": 5.3, "interface_energy_J_per_m2": 4.14, "values_are": "means over the cells", "cells_without_a_result": 0, "barrier_standard_error_eV": 0.08, "barrier_standard_error_is": "from the 0.14 eV by which such a contact's cells usually scatter", "chemical_potentials_against_the_elements_eV": {"C": 0.0, "Pd": -0.13, "Cu": -0.13}, "cells": [{"contact_face": "(110)", "contact_strains_percent": [3.5, -2.4], "area_angstrom2": 38.0, "formula": "C132Cu21Pd21", "electron_barrier_eV": 4.36, "hole_barrier_eV": 0.94, "interface_energy_J_per_m2": 4.01, "k_mesh": [6, 4, 1], "largest_force_eV_per_angstrom": 0.347, "relaxation_settled": true, "thickest_mixed_layer_angstrom": 0.0, "contact_atoms": 42, "contact_atoms_over_3.6_angstrom_from_the_semiconductors": 30, "structure_from_the_learned_potential": {"lattice_angstrom": [[5.035, 0.0, 0.0], [0.0, 7.553, 0.0], [1.658, 3.759, 34.925]], "species": ["Cu", "Cu", "Cu", "Pd", "Pd", "Pd", "Pd", "Pd", "Cu", "Cu", "Cu", "Pd", "C", "C", "C", "C", "C", "C", "C", "C", "C", "C", "C", "C", "C", "C", "C", "C", "C", "C", "C", "C", "C", "C", "C", "C", "C", "C", "C", "C", "C", "C", "C", "C", "C", "C", "C", "C", "C", "C", "C", "C", "C", "C", "C", "C", "C", "C", "C", "C", "C", "C", "C", "C", "C", "C", "C", "C", "C", "C", "C", "C", "C", "C", "C", "C", "C", "C", "C", "C", "C", "C", "C", "C", "C", "C", "C", "C", "C", "C", "C", "C", "C", "C", "C", "C", "C", "C", "C", "C", "C", "C", "C", "C", "C", "C", "C", "C", "C", "C", "C", "C", "C", "C", "C", "C", "C", "C", "C", "C", "C", "C", "C", "C", "C", "C", "C", "C", "C", "C", "C", "C", "C", "C", "C", "C", "C", "C", "C", "C", "C", "C", "C", "C", "Pd", "Cu", "Cu", "Cu", "Pd", "Pd", "Pd", "Pd", "Pd", "Cu", "Cu", "Cu", "Pd", "Pd", "Pd", "Cu", "Cu", "Cu", "Pd", "Pd", "Pd", "Cu", "Cu", "Cu", "Pd", "Pd", "Pd", "Cu", "Cu", "Cu"], "cartesian_positions_angstrom": [[5.02, 2.503, -12.837], [3.234, 5.139, -12.818], [1.74, 7.412, -12.832], [0.74, 5.013, -12.821], [4.237, 7.545, -12.822], [2.505, 2.508, -12.811], [3.984, 3.792, -10.816], [1.054, 1.239, -10.819], [0.012, 6.301, -10.706], [1.48, 3.775, -10.663], [3.56, 1.266, -10.666], [2.53, 6.3, -10.481], [4.19, 6.298, -8.83], [0.865, 6.295, -8.837], [0.802, 3.781, -8.791], [4.237, 1.262, -8.796], [4.272, 3.78, -8.784], [0.765, 1.25, -8.786], [3.874, 5.042, -8.02], [1.178, 5.045, -8.023], [3.869, 2.518, -8.015], [3.868, 7.554, -8.018], [1.169, -0.005, -8.017], [1.175, 2.513, -8.025], [2.519, 2.517, -7.215], [2.522, -0.001, -7.208], [2.52, 5.037, -7.213], [5.045, 5.048, -7.013], [5.039, 7.542, -7.008], [5.045, 2.518, -7.012], [2.518, 1.26, -6.282], [2.521, 3.778, -6.279], [2.52, 6.293, -6.285], [5.038, 3.777, -6.169], [5.041, 1.259, -6.168], [5.039, 6.294, -6.162], [3.768, 3.774, -5.335], [3.765, 1.26, -5.337], [1.28, 6.296, -5.336], [1.273, 3.778, -5.336], [1.278, 1.265, -5.338], [3.761, 6.296, -5.341], [3.762, 2.519, -4.449], [1.274, 7.56, -4.45], [3.761, 5.036, -4.453], [1.273, 2.52, -4.45], [1.274, 5.035, -4.448], [3.763, -0.002, -4.449], [2.518, 0.0, -3.561], [2.518, 2.518, -3.561], [2.518, 5.036, -3.561], [0.0, 0.0, -3.561], [0.0, 2.518, -3.561], [0.0, 5.036, -3.561], [2.518, 1.259, -2.67], [2.518, 3.777, -2.67], [2.518, 6.294, -2.67], [0.0, 1.259, -2.67], [0.0, 3.777, -2.67], [5.036, 6.294, -2.67], [3.777, 6.294, -1.78], [3.777, 1.259, -1.78], [3.777, 3.777, -1.78], [1.259, 6.294, -1.78], [1.259, 1.259, -1.78], [1.259, 3.777, -1.78], [3.777, 7.553, -0.89], [3.777, 2.518, -0.89], [3.777, 5.036, -0.89], [1.259, 7.553, -0.89], [1.259, 2.518, -0.89], [1.259, 5.036, -0.89], [0.0, 5.036, 0.0], [0.0, 0.0, 0.0], [0.0, 2.518, 0.0], [2.518, 5.036, 0.0], [2.518, 0.0, 0.0], [2.518, 2.518, 0.0], [0.0, 6.294, 0.89], [0.0, 1.259, 0.89], [0.0, 3.777, 0.89], [2.518, 6.294, 0.89], [2.518, 1.259, 0.89], [2.518, 3.777, 0.89], [1.259, 3.777, 1.78], [1.259, 6.294, 1.78], [1.259, 1.259, 1.78], [3.777, 3.777, 1.78], [3.777, 6.294, 1.78], [3.777, 1.259, 1.78], [1.259, 5.036, 2.67], [1.259, 7.553, 2.67], [1.259, 2.518, 2.67], [3.777, 5.036, 2.67], [3.777, 7.553, 2.67], [3.777, 2.518, 2.67], [2.518, 2.518, 3.561], [2.518, 5.036, 3.561], [2.518, 0.0, 3.561], [5.036, 2.518, 3.561], [5.036, 5.036, 3.561], [5.036, 0.0, 3.561], [2.518, 6.294, 4.446], [2.517, 3.778, 4.446], [2.519, 1.258, 4.447], [5.034, 3.778, 4.458], [5.035, 6.292, 4.459], [5.034, 1.26, 4.46], [3.759, 3.774, 5.344], [3.761, 1.256, 5.343], [3.76, 6.298, 5.344], [1.275, 6.29, 5.341], [1.274, 3.779, 5.338], [1.275, 1.261, 5.344], [3.758, 5.036, 6.229], [3.755, 2.513, 6.233], [1.275, 2.525, 6.233], [1.274, 7.549, 6.228], [3.757, 7.554, 6.237], [1.274, 5.033, 6.232], [5.033, 2.525, 7.066], [5.033, 5.037, 7.067], [5.037, 7.555, 7.069], [2.516, 5.035, 7.184], [2.516, 2.517, 7.187], [2.512, -0.002, 7.185], [5.028, 1.264, 7.909], [5.031, 6.289, 7.916], [5.034, 3.788, 7.918], [2.51, 3.776, 8.111], [2.513, 6.294, 8.112], [2.513, 1.258, 8.114], [1.164, 1.255, 8.918], [3.858, 6.288, 8.926], [1.167, 3.78, 8.929], [3.86, 1.265, 8.925], [3.86, 3.78, 8.922], [1.162, 6.29, 8.925], [4.267, 2.527, 9.694], [0.759, 7.549, 9.689], [0.793, 2.512, 9.7], [4.232, 7.552, 9.699], [4.178, 5.03, 9.74], [0.85, 5.037, 9.741], [2.525, 5.037, 11.389], [3.531, 0.004, 11.562], [1.482, 2.517, 11.568], [0.008, 5.032, 11.617], [1.026, 7.54, 11.724], [3.987, 2.529, 11.731], [2.508, 1.244, 13.715], [4.235, 6.291, 13.718], [0.749, 3.751, 13.734], [1.739, 6.158, 13.718], [3.243, 3.884, 13.741], [5.026, 1.24, 13.754], [2.466, 5.035, 15.883], [4.136, 2.526, 15.794], [0.877, 7.493, 15.797], [4.982, 5.024, 15.84], [1.621, 2.492, 15.816], [3.394, 7.54, 15.815], [0.808, 3.757, 17.912], [2.505, 1.231, 17.898], [4.157, 6.278, 17.936], [3.325, 3.758, 17.914], [5.028, 1.222, 17.852], [1.635, 6.288, 17.985], [4.186, 2.48, 19.946], [0.753, 7.568, 20.04], [2.529, 4.985, 20.043], [1.668, 2.496, 19.985], [3.272, 7.526, 20.02], [5.045, 5.018, 20.015]]}, "structure_relaxed_in_r2scan": {"lattice_angstrom": [[5.035, 0.0, 0.0], [0.0, 7.553, 0.0], [1.644, 3.759, 34.889]], "species": ["Cu", "Cu", "Cu", "Pd", "Pd", "Pd", "Pd", "Pd", "Cu", "Cu", "Cu", "Pd", "C", "C", "C", "C", "C", "C", "C", "C", "C", "C", "C", "C", "C", "C", "C", "C", "C", "C", "C", "C", "C", "C", "C", "C", "C", "C", "C", "C", "C", "C", "C", "C", "C", "C", "C", "C", "C", "C", "C", "C", "C", "C", "C", "C", "C", "C", "C", "C", "C", "C", "C", "C", "C", "C", "C", "C", "C", "C", "C", "C", "C", "C", "C", "C", "C", "C", "C", "C", "C", "C", "C", "C", "C", "C", "C", "C", "C", "C", "C", "C", "C", "C", "C", "C", "C", "C", "C", "C", "C", "C", "C", "C", "C", "C", "C", "C", "C", "C", "C", "C", "C", "C", "C", "C", "C", "C", "C", "C", "C", "C", "C", "C", "C", "C", "C", "C", "C", "C", "C", "C", "C", "C", "C", "C", "C", "C", "C", "C", "C", "C", "C", "C", "Pd", "Cu", "Cu", "Cu", "Pd", "Pd", "Pd", "Pd", "Pd", "Cu", "Cu", "Cu", "Pd", "Pd", "Pd", "Cu", "Cu", "Cu", "Pd", "Pd", "Pd", "Cu", "Cu", "Cu", "Pd", "Pd", "Pd", "Cu", "Cu", "Cu"], "cartesian_positions_angstrom": [[5.028, 2.517, -12.875], [3.285, 5.119, -12.785], [1.743, 7.458, -12.804], [0.794, 5.029, -12.804], [4.233, 7.55, -12.809], [2.513, 2.516, -12.76], [4.115, 3.789, -10.803], [0.924, 1.236, -10.806], [-0.005, 6.292, -10.717], [1.58, 3.758, -10.632], [3.459, 1.269, -10.638], [2.513, 6.294, -10.52], [4.199, 6.292, -8.834], [0.838, 6.296, -8.832], [0.768, 3.78, -8.795], [4.26, 1.251, -8.798], [4.272, 3.773, -8.764], [0.756, 1.256, -8.766], [3.862, 5.043, -8.032], [1.178, 5.042, -8.031], [3.864, 2.51, -8.022], [3.85, 7.542, -8.038], [1.17, -0.009, -8.022], [1.166, 2.518, -8.019], [2.516, 2.521, -7.228], [2.514, 0.001, -7.219], [2.522, 5.031, -7.224], [5.033, 5.042, -7.022], [5.025, 7.54, -7.023], [5.03, 2.515, -7.004], [2.518, 1.264, -6.296], [2.523, 3.774, -6.291], [2.513, 6.291, -6.294], [5.033, 3.779, -6.168], [5.029, 1.25, -6.17], [5.034, 6.292, -6.172], [3.76, 3.78, -5.335], [3.756, 1.254, -5.338], [1.272, 6.294, -5.338], [1.276, 3.775, -5.345], [1.273, 1.256, -5.347], [3.757, 6.296, -5.342], [3.765, 2.515, -4.453], [1.272, 7.555, -4.451], [3.763, 5.041, -4.45], [1.27, 2.515, -4.455], [1.273, 5.031, -4.453], [3.763, -0.003, -4.448], [2.518, 0.0, -3.561], [2.518, 2.518, -3.561], [2.518, 5.036, -3.561], [0.0, 0.0, -3.561], [0.0, 2.518, -3.561], [0.0, 5.036, -3.561], [2.518, 1.259, -2.67], [2.518, 3.777, -2.67], [2.518, 6.294, -2.67], [0.0, 1.259, -2.67], [0.0, 3.777, -2.67], [5.036, 6.294, -2.67], [3.777, 6.294, -1.78], [3.777, 1.259, -1.78], [3.777, 3.777, -1.78], [1.259, 6.294, -1.78], [1.259, 1.259, -1.78], [1.259, 3.777, -1.78], [3.777, 7.553, -0.89], [3.777, 2.518, -0.89], [3.777, 5.036, -0.89], [1.259, 7.553, -0.89], [1.259, 2.518, -0.89], [1.259, 5.036, -0.89], [0.0, 5.036, 0.0], [0.0, 0.0, 0.0], [0.0, 2.518, 0.0], [2.518, 5.036, 0.0], [2.518, 0.0, 0.0], [2.518, 2.518, 0.0], [0.0, 6.294, 0.89], [0.0, 1.259, 0.89], [0.0, 3.777, 0.89], [2.518, 6.294, 0.89], [2.518, 1.259, 0.89], [2.518, 3.777, 0.89], [1.259, 3.777, 1.78], [1.259, 6.294, 1.78], [1.259, 1.259, 1.78], [3.777, 3.777, 1.78], [3.777, 6.294, 1.78], [3.777, 1.259, 1.78], [1.259, 5.036, 2.67], [1.259, 7.553, 2.67], [1.259, 2.518, 2.67], [3.777, 5.036, 2.67], [3.777, 7.553, 2.67], [3.777, 2.518, 2.67], [2.518, 2.518, 3.561], [2.518, 5.036, 3.561], [2.518, 0.0, 3.561], [5.036, 2.518, 3.561], [5.036, 5.036, 3.561], [5.036, 0.0, 3.561], [2.51, 6.295, 4.444], [2.513, 3.777, 4.444], [2.512, 1.259, 4.444], [5.03, 3.777, 4.456], [5.032, 6.294, 4.455], [5.033, 1.259, 4.455], [3.755, 3.775, 5.34], [3.757, 1.253, 5.339], [3.756, 6.294, 5.336], [1.27, 6.287, 5.343], [1.271, 3.772, 5.339], [1.271, 1.26, 5.343], [3.752, 5.036, 6.227], [3.753, 2.515, 6.229], [1.272, 2.518, 6.236], [1.27, 7.549, 6.23], [3.75, 7.548, 6.232], [1.27, 5.029, 6.234], [5.03, 2.519, 7.062], [5.026, 5.033, 7.063], [5.028, 7.545, 7.062], [2.514, 5.032, 7.187], [2.515, 2.516, 7.189], [2.509, -0.005, 7.188], [5.031, 1.256, 7.899], [5.021, 6.282, 7.915], [5.033, 3.784, 7.914], [2.511, 3.774, 8.121], [2.508, 6.29, 8.122], [2.516, 1.256, 8.119], [1.165, 1.249, 8.917], [3.852, 6.273, 8.938], [1.169, 3.776, 8.937], [3.864, 1.257, 8.92], [3.859, 3.774, 8.923], [1.16, 6.285, 8.926], [4.268, 2.515, 9.675], [0.741, 7.548, 9.669], [0.764, 2.508, 9.698], [4.246, 7.544, 9.697], [4.188, 5.02, 9.738], [0.825, 5.033, 9.732], [2.516, 5.03, 11.423], [3.431, 0.014, 11.533], [1.556, 2.503, 11.542], [-0.0, 5.024, 11.62], [0.895, 7.532, 11.707], [4.09, 2.531, 11.711], [2.49, 1.242, 13.664], [4.206, 6.281, 13.701], [0.768, 3.758, 13.719], [1.715, 6.19, 13.686], [3.258, 3.85, 13.709], [5.008, 1.239, 13.781], [2.461, 5.032, 15.849], [4.115, 2.538, 15.779], [0.867, 7.479, 15.787], [4.977, 5.018, 15.815], [1.604, 2.475, 15.792], [3.38, 7.553, 15.786], [0.8, 3.757, 17.896], [2.488, 1.23, 17.883], [4.152, 6.28, 17.911], [3.317, 3.756, 17.897], [5.007, 1.234, 17.832], [1.634, 6.276, 17.962], [4.176, 2.48, 19.944], [0.739, 7.585, 20.006], [2.525, 4.974, 20.017], [1.659, 2.497, 19.976], [3.262, 7.51, 20.006], [5.036, 5.035, 20.004]]}}, {"contact_face": "(110)", "contact_strains_percent": [5.8, -4.6], "area_angstrom2": 50.7, "formula": "C176Cu28Pd28", "electron_barrier_eV": 4.29, "hole_barrier_eV": 1.01, "interface_energy_J_per_m2": 3.99, "k_mesh": [6, 4, 1], "largest_force_eV_per_angstrom": 0.236, "relaxation_settled": true, "thickest_mixed_layer_angstrom": 0.0, "contact_atoms": 56, "contact_atoms_over_3.6_angstrom_from_the_semiconductors": 40, "structure_from_the_learned_potential": {"lattice_angstrom": [[-5.035, 0.0, 0.0], [-2.518, -10.071, 0.0], [-1.271, -1.267, 34.605]], "species": ["Cu", "Cu", "Cu", "Pd", "Pd", "Pd", "Pd", "Cu", "Pd", "Pd", "Cu", "Cu", "Cu", "Cu", "Pd", "Pd", "C", "C", "C", "C", "C", "C", "C", "C", "C", "C", "C", "C", "C", "C", "C", "C", "C", "C", "C", "C", "C", "C", "C", "C", "C", "C", "C", "C", "C", "C", "C", "C", "C", "C", "C", "C", "C", "C", "C", "C", "C", "C", "C", "C", "C", "C", "C", "C", "C", "C", "C", "C", "C", "C", "C", "C", "C", "C", "C", "C", "C", "C", "C", "C", "C", "C", "C", "C", "C", "C", "C", "C", "C", "C", "C", "C", "C", "C", "C", "C", "C", "C", "C", "C", "C", "C", "C", "C", "C", "C", "C", "C", "C", "C", "C", "C", "C", "C", "C", "C", "C", "C", "C", "C", "C", "C", "C", "C", "C", "C", "C", "C", "C", "C", "C", "C", "C", "C", "C", "C", "C", "C", "C", "C", "C", "C", "C", "C", "C", "C", "C", "C", "C", "C", "C", "C", "C", "C", "C", "C", "C", "C", "C", "C", "C", "C", "C", "C", "C", "C", "C", "C", "C", "C", "C", "C", "C", "C", "C", "C", "C", "C", "C", "C", "C", "C", "C", "C", "C", "C", "C", "C", "C", "C", "C", "C", "Cu", "Pd", "Pd", "Cu", "Cu", "Cu", "Pd", "Pd", "Cu", "Pd", "Pd", "Pd", "Pd", "Cu", "Cu", "Cu", "Pd", "Pd", "Pd", "Pd", "Cu", "Cu", "Cu", "Cu", "Pd", "Pd", "Pd", "Pd", "Cu", "Cu", "Cu", "Cu", "Pd", "Pd", "Pd", "Pd", "Cu", "Cu", "Cu", "Cu"], "cartesian_positions_angstrom": [[-7.046, -10.042, -12.83], [-5.581, -5.098, -12.832], [-2.518, -2.514, -12.795], [-5.035, -2.54, -12.769], [-3.085, -5.094, -12.716], [-4.507, -10.003, -12.72], [-6.289, -7.576, -12.616], [-3.77, -7.554, -12.49], [-3.576, -1.234, -10.807], [-1.472, -3.812, -10.809], [-3.992, -3.729, -10.657], [-1.054, -1.309, -10.668], [-5.057, -8.76, -10.492], [-2.491, -6.347, -10.492], [-2.543, -8.975, -10.489], [-5.007, -6.139, -10.486], [-3.653, -6.288, -8.88], [-6.412, -6.289, -8.88], [-6.174, -8.824, -8.888], [-3.899, -8.817, -8.886], [-3.312, -3.781, -8.787], [-1.714, -1.26, -8.79], [-1.751, -3.784, -8.78], [-3.28, -1.259, -8.779], [-6.289, -7.56, -8.051], [-3.778, -7.555, -8.045], [-3.711, -5.044, -8.018], [-6.226, -10.064, -8.029], [-1.34, -2.525, -8.015], [-3.845, -10.058, -8.027], [-1.323, -5.042, -8.023], [-3.689, -2.518, -8.011], [-5.029, -2.515, -7.196], [-5.036, -0.022, -7.176], [-5.036, -5.015, -7.176], [-2.513, -7.579, -7.129], [-5.036, -7.521, -7.126], [-2.515, -5.08, -7.044], [-5.036, -10.035, -7.049], [-2.512, -2.511, -7.01], [-5.038, -3.772, -6.275], [-5.03, -1.266, -6.264], [-2.514, -8.823, -6.254], [-5.03, -6.28, -6.245], [-2.515, -6.321, -6.204], [-5.034, -8.787, -6.216], [-2.516, -3.785, -6.187], [-2.515, -1.245, -6.173], [-6.298, -8.802, -5.345], [-3.775, -6.302, -5.331], [-3.771, -8.805, -5.35], [-3.784, -1.258, -5.332], [-1.249, -3.777, -5.338], [-3.786, -3.782, -5.344], [-1.244, -1.252, -5.331], [-6.288, -6.299, -5.336], [-3.785, -2.522, -4.449], [-1.25, -2.516, -4.448], [-3.775, -7.558, -4.448], [-3.782, -5.036, -4.446], [-1.253, 0.01, -4.45], [-6.29, -5.036, -4.448], [-6.294, -7.553, -4.446], [-6.298, -10.066, -4.452], [-5.036, -10.071, -3.561], [-5.036, -7.553, -3.561], [-5.036, -5.036, -3.561], [-2.518, -10.071, -3.561], [-2.518, -7.553, -3.561], [-2.518, -5.036, -3.561], [-2.518, -2.518, -3.561], [-5.036, -2.518, -3.561], [-5.036, -8.812, -2.67], [-5.036, -6.294, -2.67], [-5.036, -3.777, -2.67], [-2.518, -8.812, -2.67], [-2.518, -6.294, -2.67], [-2.518, -3.777, -2.67], [-2.518, -1.259, -2.67], [-5.036, -1.259, -2.67], [-1.259, -1.259, -1.78], [-3.777, -8.812, -1.78], [-3.777, -6.294, -1.78], [-3.777, -1.259, -1.78], [-6.294, -8.812, -1.78], [-6.294, -6.294, -1.78], [-1.259, -3.777, -1.78], [-3.777, -3.777, -1.78], [-3.777, -10.071, -0.89], [-3.777, -7.553, -0.89], [-3.777, -5.036, -0.89], [-3.777, 0.0, -0.89], [-6.294, -7.553, -0.89], [-6.294, -5.036, -0.89], [-1.259, -2.518, -0.89], [-3.777, -2.518, -0.89], [-5.036, -2.518, 0.0], [-2.518, -10.071, 0.0], [-2.518, -7.553, 0.0], [-2.518, -2.518, 0.0], [-5.036, -10.071, 0.0], [-5.036, -7.553, 0.0], [-5.036, -5.036, 0.0], [-2.518, -5.036, 0.0], [-5.036, -1.259, 0.89], [-2.518, -8.812, 0.89], [-2.518, -6.294, 0.89], [-2.518, -1.259, 0.89], [-5.036, -8.812, 0.89], [-5.036, -6.294, 0.89], [-5.036, -3.777, 0.89], [-2.518, -3.777, 0.89], [-3.777, -3.777, 1.78], [-3.777, -1.259, 1.78], [-6.294, -8.812, 1.78], [-1.259, -3.777, 1.78], [-1.259, -1.259, 1.78], [-3.777, -8.812, 1.78], [-3.777, -6.294, 1.78], [-6.294, -6.294, 1.78], [-3.777, -2.518, 2.67], [-6.294, -10.071, 2.67], [-6.294, -7.553, 2.67], [-1.259, -2.518, 2.67], [-3.777, -10.071, 2.67], [-3.777, -7.553, 2.67], [-3.777, -5.036, 2.67], [-1.259, -5.036, 2.67], [-2.518, -5.036, 3.561], [-2.518, -2.518, 3.561], [-5.036, -10.071, 3.561], [-5.036, -5.036, 3.561], [-5.036, -2.518, 3.561], [-2.518, -10.071, 3.561], [-2.518, -7.553, 3.561], [-5.036, -7.553, 3.561], [-2.514, -8.811, 4.441], [-2.508, -3.773, 4.448], [-5.031, -1.264, 4.447], [-2.516, -1.259, 4.453], [-2.51, -6.291, 4.444], [-5.038, -3.779, 4.448], [-5.029, -6.298, 4.449], [-5.025, -8.809, 4.451], [-6.297, -8.812, 5.33], [-6.294, -6.298, 5.335], [-3.774, -3.774, 5.33], [-1.248, -1.268, 5.34], [-3.763, -6.294, 5.332], [-3.781, -1.262, 5.336], [-1.255, -3.772, 5.342], [-3.761, -8.803, 5.336], [-3.76, -7.546, 6.229], [-3.782, -0.002, 6.219], [-1.261, -5.033, 6.223], [-6.299, -7.554, 6.226], [-3.782, -2.522, 6.227], [-3.761, -5.032, 6.222], [-1.248, -2.525, 6.239], [-1.246, 0.001, 6.22], [-5.029, -7.536, 7.074], [-2.516, -0.016, 7.066], [-2.52, -2.544, 7.095], [-5.028, -5.008, 7.088], [-2.511, -5.046, 7.141], [-5.028, -2.51, 7.148], [-2.514, -7.566, 7.163], [-7.549, -10.063, 7.152], [-5.031, -8.814, 7.897], [-2.514, -1.301, 7.935], [-5.029, -6.244, 7.938], [-2.514, -3.8, 8.017], [-5.034, -3.758, 8.02], [-2.514, -6.315, 8.063], [-5.036, -1.235, 8.058], [-2.509, -8.818, 8.097], [-3.862, -8.815, 8.904], [-3.713, -1.27, 8.908], [-6.198, -8.81, 8.906], [-3.835, -6.28, 8.914], [-6.226, -6.287, 8.914], [-1.321, -1.268, 8.912], [-1.259, -3.777, 8.94], [-3.774, -3.771, 8.937], [-1.746, -0.008, 9.666], [-5.8, -7.547, 9.671], [-3.312, -0.004, 9.675], [-4.234, -7.549, 9.677], [-1.377, -2.51, 9.771], [-3.644, -2.509, 9.772], [-3.9, -5.038, 9.768], [-6.179, -5.043, 9.772], [-5.056, -4.979, 11.374], [-5.006, -2.356, 11.376], [-2.544, -5.198, 11.377], [-6.53, -10.017, 11.533], [-2.489, -2.57, 11.388], [-3.568, -7.603, 11.559], [-6.089, -7.529, 11.698], [-1.492, -0.033, 11.699], [-3.766, -3.768, 13.379], [-1.25, -3.819, 13.504], [-4.518, -6.216, 13.609], [-3.114, -1.3, 13.602], [-2.512, -8.854, 13.657], [-0.578, -1.338, 13.716], [-5.029, -8.796, 13.689], [-2.023, -6.284, 13.721], [-6.039, -7.572, 15.694], [-2.962, -4.968, 15.67], [-4.637, -2.62, 15.671], [-1.562, -0.014, 15.683], [-3.523, -7.522, 15.644], [-5.489, -5.056, 15.715], [-2.111, -2.533, 15.644], [-4.079, -0.065, 15.701], [-4.412, -6.349, 17.75], [-1.314, -3.762, 17.772], [-3.154, -1.314, 17.744], [-2.564, -8.801, 17.721], [-1.894, -6.291, 17.753], [-3.835, -3.824, 17.8], [-0.637, -1.256, 17.745], [-5.085, -8.861, 17.692], [-2.824, -5.048, 19.81], [-4.784, -2.541, 19.804], [-1.704, 0.067, 19.823], [-5.888, -7.66, 19.822], [-5.341, -5.103, 19.802], [-2.268, -2.486, 19.845], [-4.231, -0.023, 19.787], [-3.361, -7.569, 19.835]]}, "structure_relaxed_in_r2scan": {"lattice_angstrom": [[-5.035, 0.0, 0.0], [-2.518, -10.071, 0.0], [-1.264, -1.261, 34.621]], "species": ["Cu", "Cu", "Cu", "Pd", "Pd", "Pd", "Pd", "Cu", "Pd", "Pd", "Cu", "Cu", "Cu", "Cu", "Pd", "Pd", "C", "C", "C", "C", "C", "C", "C", "C", "C", "C", "C", "C", "C", "C", "C", "C", "C", "C", "C", "C", "C", "C", "C", "C", "C", "C", "C", "C", "C", "C", "C", "C", "C", "C", "C", "C", "C", "C", "C", "C", "C", "C", "C", "C", "C", "C", "C", "C", "C", "C", "C", "C", "C", "C", "C", "C", "C", "C", "C", "C", "C", "C", "C", "C", "C", "C", "C", "C", "C", "C", "C", "C", "C", "C", "C", "C", "C", "C", "C", "C", "C", "C", "C", "C", "C", "C", "C", "C", "C", "C", "C", "C", "C", "C", "C", "C", "C", "C", "C", "C", "C", "C", "C", "C", "C", "C", "C", "C", "C", "C", "C", "C", "C", "C", "C", "C", "C", "C", "C", "C", "C", "C", "C", "C", "C", "C", "C", "C", "C", "C", "C", "C", "C", "C", "C", "C", "C", "C", "C", "C", "C", "C", "C", "C", "C", "C", "C", "C", "C", "C", "C", "C", "C", "C", "C", "C", "C", "C", "C", "C", "C", "C", "C", "C", "C", "C", "C", "C", "C", "C", "C", "C", "C", "C", "C", "C", "Cu", "Pd", "Pd", "Cu", "Cu", "Cu", "Pd", "Pd", "Cu", "Pd", "Pd", "Pd", "Pd", "Cu", "Cu", "Cu", "Pd", "Pd", "Pd", "Pd", "Cu", "Cu", "Cu", "Cu", "Pd", "Pd", "Pd", "Pd", "Cu", "Cu", "Cu", "Cu", "Pd", "Pd", "Pd", "Pd", "Cu", "Cu", "Cu", "Cu"], "cartesian_positions_angstrom": [[-7.015, -10.072, -12.812], [-5.641, -5.081, -12.812], [-2.51, -2.501, -12.818], [-5.025, -2.552, -12.73], [-3.145, -5.077, -12.701], [-4.476, -9.984, -12.704], [-6.285, -7.583, -12.621], [-3.767, -7.542, -12.517], [-3.485, -1.241, -10.787], [-1.572, -3.797, -10.79], [-4.073, -3.715, -10.628], [-0.984, -1.317, -10.654], [-5.054, -8.802, -10.43], [-2.5, -6.304, -10.439], [-2.541, -8.946, -10.51], [-5.013, -6.162, -10.51], [-3.714, -6.289, -8.888], [-6.341, -6.289, -8.894], [-6.25, -8.818, -8.894], [-3.836, -8.818, -8.888], [-3.295, -3.781, -8.8], [-1.74, -1.257, -8.806], [-1.756, -3.783, -8.77], [-3.279, -1.256, -8.772], [-6.292, -7.554, -8.056], [-3.774, -7.555, -8.058], [-3.72, -5.051, -8.032], [-6.245, -10.056, -8.034], [-1.349, -2.52, -8.02], [-3.837, -10.058, -8.034], [-1.312, -5.053, -8.028], [-3.686, -2.515, -8.017], [-5.036, -2.518, -7.215], [-5.037, -0.031, -7.179], [-5.036, -5.013, -7.177], [-2.517, -7.569, -7.132], [-5.031, -7.535, -7.133], [-2.519, -5.084, -7.059], [-5.04, -10.024, -7.06], [-2.517, -2.517, -7.012], [-5.038, -3.77, -6.278], [-5.04, -1.268, -6.273], [-2.52, -8.826, -6.261], [-5.034, -6.284, -6.256], [-2.518, -6.319, -6.213], [-5.038, -8.787, -6.214], [-2.518, -3.793, -6.19], [-2.522, -1.243, -6.186], [-6.303, -8.809, -5.343], [-3.782, -6.3, -5.34], [-3.772, -8.807, -5.343], [-3.79, -1.255, -5.338], [-1.252, -3.78, -5.34], [-3.787, -3.78, -5.342], [-1.253, -1.255, -5.339], [-6.289, -6.297, -5.342], [-3.785, -2.518, -4.452], [-1.251, -2.518, -4.451], [-3.777, -7.555, -4.45], [-3.783, -5.037, -4.452], [-1.252, 0.003, -4.451], [-6.288, -5.037, -4.45], [-6.294, -7.553, -4.452], [-6.302, -10.069, -4.45], [-5.036, -10.071, -3.561], [-5.036, -7.553, -3.561], [-5.036, -5.036, -3.561], [-2.518, -10.071, -3.561], [-2.518, -7.553, -3.561], [-2.518, -5.036, -3.561], [-2.518, -2.518, -3.561], [-5.036, -2.518, -3.561], [-5.036, -8.812, -2.67], [-5.036, -6.294, -2.67], [-5.036, -3.777, -2.67], [-2.518, -8.812, -2.67], [-2.518, -6.294, -2.67], [-2.518, -3.777, -2.67], [-2.518, -1.259, -2.67], [-5.036, -1.259, -2.67], [-1.259, -1.259, -1.78], [-3.777, -8.812, -1.78], [-3.777, -6.294, -1.78], [-3.777, -1.259, -1.78], [-6.294, -8.812, -1.78], [-6.294, -6.294, -1.78], [-1.259, -3.777, -1.78], [-3.777, -3.777, -1.78], [-3.777, -10.071, -0.89], [-3.777, -7.553, -0.89], [-3.777, -5.036, -0.89], [-3.777, 0.0, -0.89], [-6.294, -7.553, -0.89], [-6.294, -5.036, -0.89], [-1.259, -2.518, -0.89], [-3.777, -2.518, -0.89], [-5.036, -2.518, 0.0], [-2.518, -10.071, 0.0], [-2.518, -7.553, 0.0], [-2.518, -2.518, 0.0], [-5.036, -10.071, 0.0], [-5.036, -7.553, 0.0], [-5.036, -5.036, 0.0], [-2.518, -5.036, 0.0], [-5.036, -1.259, 0.89], [-2.518, -8.812, 0.89], [-2.518, -6.294, 0.89], [-2.518, -1.259, 0.89], [-5.036, -8.812, 0.89], [-5.036, -6.294, 0.89], [-5.036, -3.777, 0.89], [-2.518, -3.777, 0.89], [-3.777, -3.777, 1.78], [-3.777, -1.259, 1.78], [-6.294, -8.812, 1.78], [-1.259, -3.777, 1.78], [-1.259, -1.259, 1.78], [-3.777, -8.812, 1.78], [-3.777, -6.294, 1.78], [-6.294, -6.294, 1.78], [-3.777, -2.518, 2.67], [-6.294, -10.071, 2.67], [-6.294, -7.553, 2.67], [-1.259, -2.518, 2.67], [-3.777, -10.071, 2.67], [-3.777, -7.553, 2.67], [-3.777, -5.036, 2.67], [-1.259, -5.036, 2.67], [-2.518, -5.036, 3.561], [-2.518, -2.518, 3.561], [-5.036, -10.071, 3.561], [-5.036, -5.036, 3.561], [-5.036, -2.518, 3.561], [-2.518, -10.071, 3.561], [-2.518, -7.553, 3.561], [-5.036, -7.553, 3.561], [-2.518, -8.812, 4.449], [-2.52, -3.773, 4.451], [-5.036, -1.263, 4.45], [-2.516, -1.258, 4.454], [-2.52, -6.29, 4.449], [-5.04, -3.78, 4.452], [-5.037, -6.296, 4.454], [-5.032, -8.812, 4.455], [-6.301, -8.815, 5.341], [-6.304, -6.292, 5.341], [-3.779, -3.775, 5.34], [-1.251, -1.26, 5.344], [-3.771, -6.293, 5.342], [-3.782, -1.261, 5.341], [-1.262, -3.774, 5.343], [-3.766, -8.813, 5.344], [-3.769, -7.55, 6.232], [-3.785, -0.005, 6.232], [-1.266, -5.031, 6.23], [-6.307, -7.551, 6.228], [-3.783, -2.521, 6.231], [-3.771, -5.031, 6.229], [-1.253, -2.52, 6.234], [-1.246, -0.002, 6.233], [-5.039, -7.536, 7.077], [-2.516, -0.018, 7.08], [-2.519, -2.546, 7.103], [-5.036, -5.011, 7.099], [-2.519, -5.047, 7.147], [-5.034, -2.51, 7.151], [-2.519, -7.557, 7.164], [-7.55, -10.064, 7.169], [-5.039, -8.811, 7.9], [-2.523, -1.31, 7.95], [-5.041, -6.245, 7.95], [-2.527, -3.795, 8.023], [-5.045, -3.765, 8.024], [-2.522, -6.319, 8.069], [-5.039, -1.236, 8.069], [-2.525, -8.808, 8.105], [-3.873, -8.815, 8.91], [-3.723, -1.278, 8.925], [-6.208, -8.812, 8.904], [-3.839, -6.281, 8.924], [-6.247, -6.279, 8.923], [-1.316, -1.275, 8.921], [-1.269, -3.775, 8.946], [-3.785, -3.778, 8.944], [-1.761, -0.006, 9.66], [-5.803, -7.552, 9.659], [-3.3, -0.005, 9.689], [-4.263, -7.551, 9.695], [-1.311, -2.512, 9.784], [-3.719, -2.518, 9.778], [-3.842, -5.04, 9.776], [-6.254, -5.04, 9.782], [-5.059, -5.024, 11.318], [-5.018, -2.385, 11.399], [-2.547, -5.169, 11.398], [-6.598, -10.009, 11.514], [-2.505, -2.527, 11.331], [-3.504, -7.612, 11.543], [-6.005, -7.536, 11.676], [-1.579, -0.02, 11.68], [-3.769, -3.762, 13.408], [-1.252, -3.812, 13.509], [-4.482, -6.204, 13.592], [-3.156, -1.295, 13.591], [-2.507, -8.854, 13.619], [-0.617, -1.309, 13.699], [-5.026, -8.791, 13.709], [-1.986, -6.301, 13.699], [-6.017, -7.565, 15.705], [-2.924, -4.977, 15.662], [-4.666, -2.594, 15.666], [-1.581, -0.004, 15.697], [-3.498, -7.528, 15.632], [-5.448, -5.048, 15.706], [-2.143, -2.524, 15.627], [-4.1, -0.042, 15.708], [-4.394, -6.353, 17.756], [-1.319, -3.739, 17.763], [-3.135, -1.318, 17.754], [-2.577, -8.774, 17.746], [-1.876, -6.272, 17.759], [-3.839, -3.823, 17.775], [-0.618, -1.237, 17.753], [-5.097, -8.859, 17.732], [-2.842, -5.037, 19.812], [-4.757, -2.533, 19.805], [-1.667, 0.06, 19.847], [-5.922, -7.633, 19.844], [-5.361, -5.08, 19.805], [-2.239, -2.492, 19.875], [-4.191, -0.014, 19.806], [-3.4, -7.559, 19.879]]}}, {"contact_face": "(100)", "contact_strains_percent": [-5.5, -5.5], "area_angstrom2": 31.7, "formula": "C110Cu16Pd20", "electron_barrier_eV": 4.27, "hole_barrier_eV": 1.03, "interface_energy_J_per_m2": 4.4, "k_mesh": [6, 6, 1], "largest_force_eV_per_angstrom": 0.242, "relaxation_settled": true, "thickest_mixed_layer_angstrom": 0.0, "contact_atoms": 36, "contact_atoms_over_3.6_angstrom_from_the_semiconductors": 24, "structure_from_the_learned_potential": {"lattice_angstrom": [[2.518, 5.035, 0.0], [-5.035, 2.518, 0.0], [-1.257, -0.007, 35.565]], "species": ["Pd", "Pd", "Pd", "Pd", "Cu", "Cu", "Cu", "Cu", "Pd", "Pd", "Pd", "Pd", "C", "C", "C", "C", "C", "C", "C", "C", "C", "C", "C", "C", "C", "C", "C", "C", "C", "C", "C", "C", "C", "C", "C", "C", "C", "C", "C", "C", "C", "C", "C", "C", "C", "C", "C", "C", "C", "C", "C", "C", "C", "C", "C", "C", "C", "C", "C", "C", "C", "C", "C", "C", "C", "C", "C", "C", "C", "C", "C", "C", "C", "C", "C", "C", "C", "C", "C", "C", "C", "C", "C", "C", "C", "C", "C", "C", "C", "C", "C", "C", "C", "C", "C", "C", "C", "C", "C", "C", "C", "C", "C", "C", "C", "C", "C", "C", "C", "C", "C", "C", "C", "C", "C", "C", "C", "C", "C", "C", "C", "C", "Pd", "Pd", "Pd", "Pd", "Cu", "Cu", "Cu", "Cu", "Pd", "Pd", "Pd", "Pd", "Cu", "Cu", "Cu", "Cu", "Pd", "Pd", "Pd", "Pd", "Cu", "Cu", "Cu", "Cu"], "cartesian_positions_angstrom": [[-2.524, 4.412, -14.149], [0.0, 3.152, -14.149], [-1.259, 6.925, -13.895], [-1.263, 0.638, -13.895], [1.819, 3.652, -12.373], [-1.835, 2.679, -12.372], [-4.342, 3.912, -12.369], [-0.687, 4.885, -12.37], [-1.2, 0.85, -10.819], [-1.326, 6.713, -10.817], [0.188, 3.5, -10.403], [-2.701, 4.058, -10.401], [-1.255, 3.782, -8.941], [-0.741, 1.258, -8.839], [-1.777, 6.305, -8.839], [-4.152, 3.79, -8.779], [1.637, 3.772, -8.778], [-1.311, 5.029, -8.085], [-1.209, 2.534, -8.083], [1.347, 5.054, -8.018], [-3.872, 2.51, -8.012], [1.261, 2.523, -7.965], [0.009, 5.06, -7.196], [-2.532, 2.491, -7.193], [0.006, 2.583, -7.086], [-2.522, 4.972, -7.086], [-0.006, -0.0, -7.026], [-2.525, 1.258, -6.277], [-2.508, 3.745, -6.235], [0.006, 3.811, -6.232], [-2.519, 6.278, -6.202], [0.005, 1.275, -6.201], [-1.251, 3.772, -5.342], [-1.257, 6.278, -5.346], [-1.266, 1.272, -5.355], [1.262, 3.783, -5.322], [-3.769, 3.765, -5.329], [-1.26, 2.516, -4.45], [-1.258, 5.03, -4.45], [-3.776, 2.503, -4.449], [1.261, 2.511, -4.447], [1.258, 5.051, -4.449], [0.0, 5.036, -3.561], [-2.518, 2.518, -3.561], [-2.518, 5.036, -3.561], [0.0, 0.0, -3.561], [0.0, 2.518, -3.561], [0.0, 6.294, -2.67], [-2.518, 3.777, -2.67], [-2.518, 6.294, -2.67], [0.0, 1.259, -2.67], [0.0, 3.777, -2.67], [1.259, 3.777, -1.78], [-1.259, 1.259, -1.78], [-1.259, 3.777, -1.78], [-1.259, 6.294, -1.78], [-3.777, 3.777, -1.78], [1.259, 5.036, -0.89], [-1.259, 2.518, -0.89], [-1.259, 5.036, -0.89], [-3.777, 2.518, -0.89], [1.259, 2.518, -0.89], [-2.518, 5.036, 0.0], [0.0, 0.0, 0.0], [0.0, 2.518, 0.0], [0.0, 5.036, 0.0], [-2.518, 2.518, 0.0], [-2.518, 6.294, 0.89], [0.0, 1.259, 0.89], [0.0, 3.777, 0.89], [-2.518, 1.259, 0.89], [-2.518, 3.777, 0.89], [-1.259, 3.777, 1.78], [-1.259, 6.294, 1.78], [-3.777, 3.777, 1.78], [1.259, 3.777, 1.78], [-1.259, 1.259, 1.78], [-1.259, 5.036, 2.67], [-3.777, 2.518, 2.67], [1.259, 2.518, 2.67], [1.259, 5.036, 2.67], [-1.259, 2.518, 2.67], [0.0, 2.518, 3.561], [0.0, 5.036, 3.561], [-2.518, 2.518, 3.561], [-2.518, 5.036, 3.561], [0.0, 0.0, 3.561], [-2.515, 3.775, 4.451], [-0.006, 6.297, 4.448], [-0.003, 3.78, 4.448], [-2.525, 6.29, 4.448], [-0.002, 1.256, 4.45], [-1.263, 1.26, 5.337], [-3.78, 3.781, 5.335], [-1.265, 6.298, 5.336], [1.253, 3.788, 5.34], [-1.254, 3.77, 5.341], [1.247, 2.532, 6.221], [-3.784, 2.524, 6.222], [-1.257, 2.507, 6.234], [-1.264, 5.033, 6.218], [1.253, 5.042, 6.234], [-2.523, 2.5, 7.09], [-2.526, 5.06, 7.086], [-0.008, 0.042, 7.127], [-0.006, 5.014, 7.123], [0.001, 2.52, 7.157], [-2.517, 3.783, 7.906], [-0.011, 6.236, 7.982], [-2.521, 6.362, 7.974], [-0.019, 3.754, 8.074], [0.001, 1.297, 8.087], [-1.268, 6.295, 8.852], [-1.356, 3.772, 8.9], [-3.687, 3.787, 8.895], [-1.316, 1.25, 8.979], [1.298, 3.785, 8.967], [-1.648, 5.047, 9.667], [-3.401, 2.507, 9.663], [-1.779, 2.531, 9.722], [-3.269, 5.028, 9.721], [1.254, 5.031, 9.823], [-0.186, 5.321, 11.283], [-2.339, 7.26, 11.287], [-1.325, 2.937, 11.701], [-3.725, 4.614, 11.702], [-0.691, 1.103, 13.248], [-1.826, 5.167, 13.248], [0.684, 3.934, 13.249], [-3.217, 2.387, 13.251], [-1.26, 3.144, 14.772], [-3.782, 4.41, 14.772], [-0.006, 5.664, 15.028], [-2.517, 6.924, 15.029], [-0.578, 1.37, 16.564], [-3.093, 2.631, 16.565], [0.573, 3.667, 16.564], [-1.948, 4.923, 16.565], [-2.519, 6.923, 18.108], [-0.003, 5.664, 18.108], [-3.779, 4.406, 18.336], [-1.26, 3.146, 18.336], [-0.687, 1.146, 19.878], [-3.202, 2.407, 19.879], [0.685, 3.889, 19.879], [-1.836, 5.145, 19.88]]}, "structure_relaxed_in_r2scan": {"lattice_angstrom": [[2.518, 5.035, 0.0], [-5.035, 2.518, 0.0], [-1.263, 0.002, 35.374]], "species": ["Pd", "Pd", "Pd", "Pd", "Cu", "Cu", "Cu", "Cu", "Pd", "Pd", "Pd", "Pd", "C", "C", "C", "C", "C", "C", "C", "C", "C", "C", "C", "C", "C", "C", "C", "C", "C", "C", "C", "C", "C", "C", "C", "C", "C", "C", "C", "C", "C", "C", "C", "C", "C", "C", "C", "C", "C", "C", "C", "C", "C", "C", "C", "C", "C", "C", "C", "C", "C", "C", "C", "C", "C", "C", "C", "C", "C", "C", "C", "C", "C", "C", "C", "C", "C", "C", "C", "C", "C", "C", "C", "C", "C", "C", "C", "C", "C", "C", "C", "C", "C", "C", "C", "C", "C", "C", "C", "C", "C", "C", "C", "C", "C", "C", "C", "C", "C", "C", "C", "C", "C", "C", "C", "C", "C", "C", "C", "C", "C", "C", "Pd", "Pd", "Pd", "Pd", "Cu", "Cu", "Cu", "Cu", "Pd", "Pd", "Pd", "Pd", "Cu", "Cu", "Cu", "Cu", "Pd", "Pd", "Pd", "Pd", "Cu", "Cu", "Cu", "Cu"], "cartesian_positions_angstrom": [[-2.507, 4.411, -14.093], [-0.002, 3.141, -14.094], [-1.254, 6.916, -13.819], [-1.255, 0.636, -13.819], [1.818, 3.648, -12.356], [-1.836, 2.678, -12.324], [-4.328, 3.904, -12.355], [-0.673, 4.874, -12.324], [-1.189, 0.834, -10.776], [-1.32, 6.716, -10.776], [0.193, 3.437, -10.381], [-2.702, 4.113, -10.38], [-1.253, 3.775, -8.932], [-0.741, 1.254, -8.835], [-1.767, 6.299, -8.835], [-4.164, 3.785, -8.789], [1.655, 3.765, -8.789], [-1.305, 5.02, -8.082], [-1.211, 2.529, -8.082], [1.352, 5.046, -8.01], [-3.863, 2.506, -8.007], [1.257, 2.518, -7.966], [0.014, 5.06, -7.195], [-2.526, 2.484, -7.192], [0.007, 2.581, -7.092], [-2.525, 4.976, -7.093], [0.002, 0.002, -7.021], [-2.515, 1.254, -6.274], [-2.517, 3.745, -6.246], [-0.005, 3.807, -6.238], [-2.516, 6.275, -6.199], [0.006, 1.282, -6.201], [-1.263, 3.776, -5.349], [-1.25, 6.286, -5.341], [-1.26, 1.271, -5.347], [1.255, 3.783, -5.333], [-3.769, 3.777, -5.333], [-1.26, 2.522, -4.453], [-1.258, 5.03, -4.453], [-3.774, 2.519, -4.451], [1.259, 2.52, -4.447], [1.257, 5.043, -4.452], [0.0, 5.036, -3.561], [-2.518, 2.518, -3.561], [-2.518, 5.036, -3.561], [0.0, 0.0, -3.561], [0.0, 2.518, -3.561], [0.0, 6.294, -2.67], [-2.518, 3.777, -2.67], [-2.518, 6.294, -2.67], [0.0, 1.259, -2.67], [0.0, 3.777, -2.67], [1.259, 3.777, -1.78], [-1.259, 1.259, -1.78], [-1.259, 3.777, -1.78], [-1.259, 6.294, -1.78], [-3.777, 3.777, -1.78], [1.259, 5.036, -0.89], [-1.259, 2.518, -0.89], [-1.259, 5.036, -0.89], [-3.777, 2.518, -0.89], [1.259, 2.518, -0.89], [-2.518, 5.036, 0.0], [0.0, 0.0, 0.0], [0.0, 2.518, 0.0], [0.0, 5.036, 0.0], [-2.518, 2.518, 0.0], [-2.518, 6.294, 0.89], [0.0, 1.259, 0.89], [0.0, 3.777, 0.89], [-2.518, 1.259, 0.89], [-2.518, 3.777, 0.89], [-1.259, 3.777, 1.78], [-1.259, 6.294, 1.78], [-3.777, 3.777, 1.78], [1.259, 3.777, 1.78], [-1.259, 1.259, 1.78], [-1.259, 5.036, 2.67], [-3.777, 2.518, 2.67], [1.259, 2.518, 2.67], [1.259, 5.036, 2.67], [-1.259, 2.518, 2.67], [0.0, 2.518, 3.561], [0.0, 5.036, 3.561], [-2.518, 2.518, 3.561], [-2.518, 5.036, 3.561], [0.0, 0.0, 3.561], [-2.519, 3.776, 4.451], [0.002, 6.298, 4.452], [0.001, 3.778, 4.453], [-2.517, 6.291, 4.451], [0.003, 1.257, 4.454], [-1.256, 1.256, 5.345], [-3.777, 3.779, 5.345], [-1.258, 6.294, 5.339], [1.26, 3.779, 5.344], [-1.258, 3.774, 5.342], [1.254, 2.527, 6.235], [-3.778, 2.52, 6.227], [-1.249, 2.508, 6.235], [-1.258, 5.031, 6.226], [1.261, 5.034, 6.239], [-2.514, 2.5, 7.091], [-2.519, 5.055, 7.096], [-0.001, 0.03, 7.135], [0.002, 5.004, 7.13], [0.003, 2.518, 7.168], [-2.515, 3.776, 7.917], [-0.008, 6.234, 7.981], [-2.508, 6.356, 7.988], [-0.01, 3.748, 8.089], [0.016, 1.288, 8.09], [-1.255, 6.296, 8.861], [-1.349, 3.769, 8.908], [-3.682, 3.794, 8.908], [-1.307, 1.25, 8.974], [1.308, 3.796, 8.981], [-1.648, 5.051, 9.688], [-3.388, 2.51, 9.686], [-1.775, 2.524, 9.732], [-3.26, 5.037, 9.734], [1.261, 5.043, 9.83], [-0.189, 5.374, 11.279], [-2.327, 7.221, 11.278], [-1.326, 2.941, 11.674], [-3.709, 4.618, 11.674], [-0.676, 1.1, 13.225], [-1.813, 5.165, 13.257], [0.676, 3.94, 13.226], [-3.222, 2.392, 13.257], [-1.258, 3.141, 14.72], [-3.776, 4.415, 14.721], [0.007, 5.672, 14.996], [-2.524, 6.92, 14.996], [-0.565, 1.376, 16.504], [-3.097, 2.637, 16.495], [0.565, 3.663, 16.504], [-1.937, 4.919, 16.494], [-2.52, 6.921, 18.017], [0.003, 5.671, 18.018], [-3.773, 4.412, 18.26], [-1.261, 3.144, 18.26], [-0.678, 1.142, 19.782], [-3.211, 2.404, 19.773], [0.68, 3.896, 19.783], [-1.824, 5.152, 19.773]]}}], "run_times": ["structure search with the learned potential PET-MAD, 4 runs (146 to 232 atoms): 707 to 1,043 s each on 16 vCPUs (AMD EPYC).", "r²SCAN relaxation in our DFT code, 3 runs (146 to 232 atoms): 210 to 1,028 s each on 16 vCPUs (AMD EPYC, Intel Xeon).", "r²SCAN single point in our DFT code (174 atoms): 849 s on 16 vCPUs (AMD EPYC).", "r²SCAN single point in our DFT code, 2 runs (146 to 232 atoms): 171 to 488 s each on 16 vCPUs (AMD EPYC, Intel Xeon)."]}